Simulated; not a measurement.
{"formula": "Cu(IO3)(OH)", "space_group": "Pnma", "property": "band gap", "method": {"name": "HSE06, without phonons or spin–orbit coupling, but for the values that name the coupling", "program": "dft", "known_error": "In our tests on nine magnetic oxides of copper, HSE06's gap was always wider than the measured one, by 1.4 eV on average."}, "notes": ["Excitations within a partly filled d shell can absorb light far below this gap.", "That is with the moments along c, and is only an estimate, since a magnet's band edges may be other states in the two methods.", "The remaining notes are on the crystal's structure and ground state.", "r²SCAN+rVV10 can choose the wrong magnetic order, or give one to a crystal that really has none."], "caution": "The crystal's structure or ground state is in some doubt; see the notes after the results.", "structure": {"cell": {"a": 10.945, "b": 6.753, "c": 4.479}, "sites": [["Cu", "4a", 0, 0, 0], ["H", "4c", -0.0051, 0.25, 0.4107], ["I", "4c", 0.2397, 0.25, 0.0245], ["O", "4c", 0.0254, 0.25, 0.2042], ["O", "4c", 0.3797, 0.25, 0.8098], ["O", "8d", 0.1592, 0.051, 0.8149]], "relaxed_in": "r²SCAN+rVV10", "starting_structure": "a measured one from the Crystallography Open Database"}, "values": {"band_gap_eV": 4.1, "gap_type": "direct", "valence_top_at": "Γ", "conduction_bottom_at": "Γ", "least_direct_gap_eV": 4.1, "band_gap_with_spin_orbit_eV": 4.07, "sizes_of_the_largest_moments_within_atomic_spheres_μB": {"Cu": 0.76}}, "ground_state": {"method": "r²SCAN+rVV10", "program": "dft", "energy_above_hull_meV_per_atom": 0, "band_gap_eV": 1.78, "band_gap_with_spin_orbit_eV": 1.74, "magnetic_order": "antiferromagnetic"}, "notes_on_the_results": {"notes": ["The gap with spin–orbit coupling is HSE06's, less the 0.03 eV that the coupling takes from the gap in r²SCAN+rVV10 on this structure.", "The remaining notes are on the crystal's structure and ground state.", "Its cell's c ends 6% shorter than in the measured structure from which it began. The calculation leaves out thermal and zero-point expansion."]}, "run_times": {"this_property": ["HSE06 single point with band energies (28 atoms, 30 k-points, bands at 9 k-points, spin-polarised): 1.8 min on 16 vCPUs (AMD EPYC)."]}}